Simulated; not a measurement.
{"material": "amorphous SiO₂/largely crystalline HfO₂ with an oxide layer of 75% Ba and 25% Ag", "family": "dipole layers between amorphous silica and largely crystalline hafnia", "design": {"dopant": "Ba", "codopant": "Ag", "share": 25}, "added_cations_1e14_per_cm2": {"Ag": 1.81, "Ba": 5.44}, "method": "Learned potentials made this structure. NEP89 quenched the two films, and PET-MAD relaxed them, and then, with every mass set to 25 u, melted the middle of the stack at 5000 K, held it at 3200 K for 4.5 ps, cooled it to 1400 K in 9 ps and then to 100 K, and relaxed it. r²SCAN at 500 eV (PAW, Γ point, dipole correction) then relaxed it for up to 12 steps, towards 0.12 eV/Å. Atoms tagged 0 stayed where the potentials put them, and those tagged 2 moved as one body. The undoped stacks' and crystalline oxides' values were calculated beforehand in the DFT code, with the same PAW files. A threshold shift is the vacuum step of a blank, which is the same stack with a layer of HfO₂, less this stack's.", "check_against_measurements": "This method missed its check: for six elements, differences between mean shifts were 0.32 V off, where 0.25 was allowed and predicting no change gives 0.44. That supports a large change's direction, and not its size. The other quantities are unchecked. No measured shift was compared for Ag. No measured shift was compared for Ba.", "limits": "There is no silicon channel, gate metal or fixed charge, and the layer was put at the interface by hand. The potentials have no explicit long-range electrostatics. PET-MAD's energies favour large dipoles more than r²SCAN's do, so it probably exaggerates differences between layers. The slab's free faces can set its gap. The melt's height is fixed by an assumed volume for each oxide, which the added thickness mostly repeats.", "note": "This is one small glass. Its step scatters from glass to glass by 0.6 to 1.2 V, depending on the layer, so only the mean of many is a prediction. A state's shares are as the DFT code divides it among the atoms, and another division would give other shares.", "zero_of_the_shifts": "The blank only adds HfO₂ to HfO₂, which should shift nothing, yet its vacuum step lies 0.26 ± 0.05 V from that of the stack with no layer, for an unknown cause. So the zero of these shifts is unsure by about that much, and those from the blank were mostly more negative than the measured ones.", "threshold_shift_of_all_cells_V": {"mean": -1.365, "standard_error": 0.095, "cells": 126, "mean_from_the_stack_with_no_layer": -1.102}, "r2SCAN": {"vacuum_step_hafnia_less_silica_eV": -0.698, "slab_gap_eV": 3.102, "highest_filled_state_shares": {"O": 0.47, "Si": 0.0, "Hf": 0.04, "Ba": 0.02, "Ag": 0.47}, "lowest_empty_state_shares": {"O": 0.56, "Si": 0.11, "Hf": 0.02, "Ba": 0.13, "Ag": 0.19}, "threshold_shift_V": -0.036, "largest_force_left_eV_per_angstrom": 0.047, "dopants": {"Ag": {"effective_coordination_number": 2.45, "oxygen_bond_angstrom": 2.156, "share_of_its_oxygens_on_Si": 0.6, "share_of_its_oxygens_on_Hf": 0.4}, "Ba": {"effective_coordination_number": 4.63, "oxygen_bond_angstrom": 2.671, "share_of_its_oxygens_on_Si": 0.45, "share_of_its_oxygens_on_Hf": 0.55}}, "Si_O_Si_bridges": 44, "oxygens_on_one_Si": 8, "O_O_bonds": 0}, "structure_from_the_learned_potentials": {"cell_angstrom": [10.5, 10.5, 30.0], "elements": "O O Si O O O O O O O Si O O O Si Si O O Si Si O O Si Si O O Si O Si Si O Si Si Si Si Si O Si Si O Si O Si O O O O O Si O O O O O O Si O O O O O O O Si O O Si O O O O O O Hf Hf Hf O O O Hf O O O O O Hf O O O Hf Hf Hf O O O Hf O O O O O Hf O O O O O O O Hf O O O O Hf O Hf O O Hf Hf O O O Hf O O O O O Hf O Hf Hf Hf Hf O Hf O O O Hf O Hf Ba Ag Ba O O Ag O O O Ba O Ba Ba O Ba", "tags": "101000101101001011110110100000111000111111111010111100001000001000010111221122212111221111121222212112122121221211111212211122222221111211122221111111111111111", "positions_angstrom": [[8.571, 8.819, 10.34], [10.096, 2.97, 6.358], [2.406, 10.345, 11.334], [10.276, 7.886, 8.482], [8.275, 9.634, 7.838], [0.673, 5.413, 7.6], [9.36, 5.69, 11.214], [6.567, 9.819, 5.693], [1.16, 6.296, 10.016], [1.529, 0.448, 12.52], [7.968, 6.648, 6.707], [4.632, 3.951, 15.882], [10.433, 0.871, 7.903], [6.603, 4.826, 8.7], [6.591, 7.275, 12.931], [10.237, 1.318, 6.348], [8.414, 2.781, 15.384], [0.487, 9.981, 14.683], [8.591, 2.548, 13.837], [2.916, 4.937, 12.1], [8.426, 7.992, 5.852], [3.077, 3.723, 10.974], [8.171, 4.81, 11.897], [3.906, 7.888, 8.258], [3.617, 6.334, 11.554], [9.047, 0.356, 5.724], [1.273, 0.52, 8.734], [5.052, 3.951, 6.878], [8.095, 9.594, 6.226], [8.754, 8.41, 8.79], [1.949, 3.794, 15.589], [4.121, 7.846, 11.288], [3.165, 2.379, 10.06], [2.573, 0.771, 6.194], [4.541, 2.48, 7.329], [5.128, 10.182, 6.359], [3.134, 9.003, 11.953], [0.13, 0.286, 13.341], [9.198, 8.615, 11.867], [6.95, 5.763, 12.378], [7.822, 3.667, 9.107], [5.636, 8.031, 11.803], [3.406, 3.532, 14.909], [1.767, 1.99, 9.33], [3.52, 4.503, 13.505], [2.347, 10.496, 7.63], [8.816, 4.021, 13.126], [4.578, 6.407, 8.109], [0.361, 6.233, 11.406], [1.333, 5.354, 12.35], [7.364, 2.221, 8.697], [7.441, 1.741, 12.995], [7.896, 7.128, 8.276], [5.435, 1.147, 7.04], [3.135, 2.264, 6.533], [9.962, 4.317, 7.321], [8.036, 8.063, 12.815], [4.354, 2.448, 8.935], [2.32, 7.533, 8.019], [6.473, 6.124, 6.35], [8.878, 5.3, 6.597], [1.109, 0.936, 5.513], [4.143, 8.389, 9.76], [0.96, 6.769, 8.494], [9.624, 3.639, 8.768], [4.681, 8.892, 7.244], [5.628, 5.337, 7.501], [3.527, 0.993, 10.925], [3.78, 10.468, 5.435], [0.079, 7.76, 11.929], [7.723, 3.762, 10.748], [1.415, 10.04, 10.036], [5.777, 5.605, 22.555], [7.032, 2.103, 24.136], [8.523, 3.74, 19.21], [5.831, 2.235, 20.448], [8.5, 5.607, 22.741], [5.778, 2.104, 22.554], [5.74, 0.354, 24.511], [3.135, 7.377, 18.702], [5.738, 7.36, 24.51], [10.068, 9.114, 18.886], [2.816, 7.337, 16.798], [1.854, 7.286, 20.4], [0.485, 3.856, 24.503], [9.617, 7.356, 23.029], [8.663, 7.324, 17.073], [9.869, 3.829, 20.935], [7.028, 4.011, 20.568], [3.35, 0.378, 18.862], [8.838, 0.34, 18.942], [7.034, 9.102, 24.136], [3.344, 0.415, 16.964], [3.253, 2.106, 22.75], [5.781, 9.101, 22.553], [9.615, 3.856, 23.028], [0.486, 0.355, 24.503], [6.933, 6.972, 19.736], [8.502, 9.105, 22.742], [4.49, 3.854, 20.882], [2.16, 9.2, 18.817], [4.364, 7.358, 23.041], [8.717, 0.352, 17.052], [8.182, 7.354, 24.559], [2.927, 3.856, 24.563], [4.635, 7.32, 20.952], [5.739, 3.858, 24.511], [1.983, 0.426, 20.597], [8.18, 3.856, 24.555], [1.777, 9.104, 24.136], [9.635, 5.558, 18.978], [0.485, 7.355, 24.503], [4.661, 8.918, 18.754], [7.382, 4.186, 17.756], [5.719, 5.59, 20.444], [7.401, 1.759, 19.356], [0.773, 2.097, 20.427], [0.528, 5.6, 22.547], [9.921, 0.401, 20.863], [1.778, 5.603, 24.135], [7.034, 5.606, 24.136], [9.85, 7.357, 20.881], [4.946, 0.315, 20.728], [2.085, 2.179, 18.742], [9.616, 0.356, 23.03], [3.25, 9.108, 22.75], [2.926, 0.356, 24.565], [3.251, 5.607, 22.749], [0.525, 2.104, 22.548], [8.182, 0.354, 24.558], [4.366, 0.356, 23.042], [7.56, 9.371, 19.541], [8.749, 7.527, 19.003], [0.874, 9.143, 20.421], [5.813, 8.916, 20.343], [4.367, 3.858, 23.039], [1.883, 3.875, 20.684], [3.182, 3.868, 19.163], [1.892, 5.413, 18.649], [0.527, 9.101, 22.548], [8.498, 2.105, 22.742], [1.779, 2.105, 24.135], [2.925, 7.356, 24.564], [0.643, 5.596, 20.396], [3.25, 9.363, 15.12], [5.462, 1.911, 13.579], [6.363, 2.037, 16.669], [4.626, 2.258, 18.87], [4.487, 5.589, 18.84], [9.472, 8.94, 15.916], [3.582, 1.986, 14.38], [9.547, 10.114, 12.317], [9.932, 2.218, 18.838], [0.559, 1.72, 16.358], [10.052, 1.76, 13.644], [0.68, 5.856, 16.362], [6.076, 5.996, 16.47], [5.905, 7.39, 14.336], [6.878, 0.845, 10.577]]}, "structure_after_r2SCAN": {"cell_angstrom": [10.5, 10.5, 30.0], "elements": "O O Si O O O O O O O Si O O O Si Si O O Si Si O O Si Si O O Si O Si Si O Si Si Si Si Si O Si Si O Si O Si O O O O O Si O O O O O O Si O O O O O O O Si O O Si O O O O O O Hf Hf Hf O O O Hf O O O O O Hf O O O Hf Hf Hf O O O Hf O O O O O Hf O O O O O O O Hf O O O O Hf O Hf O O Hf Hf O O O Hf O O O O O Hf O Hf Hf Hf Hf O Hf O O O Hf O Hf Ba Ag Ba O O Ag O O O Ba O Ba Ba O Ba", "tags": "101000101101001011110110100000111000111111111010111100001000001000010111221122212111221111121222212112122121221211111212211122222221111211122221111111111111111", "positions_angstrom": [[8.559, 8.8, 10.338], [10.096, 2.97, 6.358], [2.381, 10.348, 11.334], [10.276, 7.886, 8.482], [8.275, 9.634, 7.838], [0.673, 5.413, 7.6], [9.342, 5.704, 11.191], [6.567, 9.819, 5.693], [1.148, 6.309, 10.016], [1.483, 0.426, 12.513], [7.968, 6.648, 6.707], [4.61, 3.915, 15.816], [10.433, 0.871, 7.903], [6.603, 4.826, 8.7], [6.563, 7.272, 12.908], [10.237, 1.318, 6.348], [8.53, 2.797, 15.414], [0.349, 10.036, 14.662], [8.603, 2.619, 13.851], [2.896, 4.94, 12.084], [8.426, 7.992, 5.852], [3.06, 3.736, 10.948], [8.146, 4.836, 11.877], [3.906, 7.888, 8.258], [3.607, 6.338, 11.544], [9.047, 0.356, 5.724], [1.273, 0.52, 8.734], [5.052, 3.951, 6.878], [8.095, 9.594, 6.226], [8.754, 8.41, 8.79], [1.908, 3.792, 15.589], [4.105, 7.854, 11.286], [3.159, 2.38, 10.055], [2.573, 0.771, 6.194], [4.541, 2.48, 7.329], [5.128, 10.182, 6.359], [3.106, 9.003, 11.941], [0.064, 0.33, 13.302], [9.172, 8.617, 11.87], [6.903, 5.786, 12.284], [7.82, 3.658, 9.105], [5.616, 8.064, 11.8], [3.349, 3.518, 14.886], [1.763, 1.994, 9.315], [3.478, 4.502, 13.49], [2.347, 10.496, 7.63], [8.764, 4.109, 13.16], [4.578, 6.407, 8.109], [0.34, 6.246, 11.4], [1.312, 5.359, 12.331], [7.367, 2.21, 8.706], [7.408, 1.825, 13.065], [7.896, 7.128, 8.276], [5.435, 1.147, 7.04], [3.135, 2.264, 6.533], [9.962, 4.317, 7.321], [8.018, 8.052, 12.816], [4.354, 2.448, 8.935], [2.32, 7.533, 8.019], [6.473, 6.124, 6.35], [8.878, 5.3, 6.597], [1.109, 0.936, 5.513], [4.135, 8.391, 9.756], [0.96, 6.769, 8.494], [9.624, 3.639, 8.768], [4.681, 8.892, 7.244], [5.628, 5.337, 7.501], [3.496, 0.999, 10.931], [3.78, 10.468, 5.435], [0.058, 7.769, 11.95], [7.738, 3.75, 10.748], [1.399, 10.04, 10.031], [5.642, 5.564, 22.523], [6.896, 2.062, 24.105], [8.39, 3.694, 19.19], [5.691, 2.206, 20.41], [8.365, 5.566, 22.71], [5.642, 2.063, 22.522], [5.604, 0.313, 24.479], [2.98, 7.339, 18.666], [5.603, 7.319, 24.479], [9.932, 9.077, 18.847], [2.615, 7.324, 16.772], [1.7, 7.248, 20.358], [0.35, 3.815, 24.471], [9.481, 7.314, 22.998], [8.516, 7.286, 17.058], [9.728, 3.784, 20.903], [6.875, 3.985, 20.516], [3.223, 0.352, 18.859], [8.696, 0.296, 18.911], [6.898, 9.061, 24.105], [3.24, 0.39, 16.96], [3.117, 2.065, 22.719], [5.645, 9.059, 22.521], [9.479, 3.814, 22.997], [0.35, 0.314, 24.472], [6.776, 6.932, 19.686], [8.366, 9.063, 22.711], [4.343, 3.822, 20.847], [2.037, 9.177, 18.812], [4.229, 7.317, 23.009], [8.518, 0.334, 17.028], [8.046, 7.312, 24.528], [2.791, 3.814, 24.531], [4.485, 7.279, 20.92], [5.603, 3.817, 24.48], [1.844, 0.396, 20.586], [8.044, 3.814, 24.523], [1.641, 9.063, 24.104], [9.496, 5.521, 18.956], [0.349, 7.314, 24.472], [4.538, 8.836, 18.705], [7.294, 4.15, 17.709], [5.563, 5.559, 20.414], [7.276, 1.723, 19.349], [0.635, 2.061, 20.401], [0.392, 5.558, 22.515], [9.78, 0.361, 20.83], [1.643, 5.562, 24.103], [6.898, 5.564, 24.104], [9.701, 7.322, 20.848], [4.8, 0.272, 20.66], [1.956, 2.134, 18.725], [9.48, 0.315, 22.999], [3.114, 9.067, 22.719], [2.79, 0.315, 24.534], [3.115, 5.566, 22.717], [0.389, 2.062, 22.517], [8.046, 0.313, 24.526], [4.23, 0.315, 23.01], [7.425, 9.327, 19.518], [8.602, 7.494, 18.987], [0.731, 9.113, 20.393], [5.668, 8.863, 20.299], [4.231, 3.817, 23.008], [1.744, 3.84, 20.652], [3.044, 3.832, 19.13], [1.746, 5.372, 18.619], [0.391, 9.06, 22.517], [8.362, 2.064, 22.71], [1.643, 2.064, 24.103], [2.789, 7.314, 24.532], [0.502, 5.556, 20.366], [3.066, 9.363, 15.134], [5.393, 1.945, 13.561], [6.322, 2.019, 16.627], [4.51, 2.251, 18.823], [4.341, 5.552, 18.799], [9.312, 8.926, 15.882], [3.49, 1.976, 14.329], [9.481, 10.14, 12.279], [9.802, 2.174, 18.802], [0.446, 1.74, 16.346], [10.036, 1.835, 13.516], [0.494, 5.796, 16.355], [5.981, 6.003, 16.49], [5.885, 7.345, 14.316], [6.985, 0.882, 10.692]]}, "run_times": ["melt and quench of 2 cells with the learned potential PET-MAD, 64 runs (159 atoms): 2,078 to 5,082 s each on 4 vCPUs (AMD EPYC, Intel Xeon).", "r²SCAN relaxation, 126 runs (159 atoms): 127 to 819 s each on 16 vCPUs (AMD EPYC, Intel Xeon).", "HSE06 single point, 4 runs (159 atoms): 568 to 1,014 s each on 16 vCPUs (AMD EPYC, Intel Xeon)."]}